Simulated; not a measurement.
{"formula": "Na4Ge2Te5", "space_group": "P-1", "property": "relaxed structure and formation energy", "method": {"name": "r²SCAN+rVV10", "program": "dft", "known_error": "On compounds with a large volume per atom in our tests, it missed measured formation enthalpies by 0.06 eV per atom and volumes by 1.7% on average. Its competing phases and elements may have used any of our builds. Put on one zero, their energies agreed within 0.13 meV per atom in nine of ten, but about one magnetic run in fifty ended in another state."}, "notes": ["A learned potential took the relaxation's first steps, and DFT finished it. No distortion of lower symmetry was looked for, except any that an order of spins or orbitals brings, so the crystal may be unstable against one.", "The values with spin–orbit coupling rest on a further run, with no atom moved. All the others leave it out.", "The hull is built from a list of measured and predicted phases of these elements, in the same method. Most of those were relaxed by a learned potential and then loosely by DFT, which in a few left the potential's cell as it was.", "A label such as Na1 counts that element's sites, in the structure's order.", "The formation energy is relative to bcc Na, diamond Ge and trigonal Te.", "The gap in r²SCAN+rVV10 is typically 20 to 30% too narrow, by our tests."], "structure": {"cell": {"a": 7.854, "b": 9.553, "c": 10.608, "alpha": 68.74, "beta": 70.84, "gamma": 68.13}, "sites": [["Na", "2i", 0.0334, 0.2638, 0.4828], ["Na", "2i", 0.1812, 0.0489, 0.086], ["Na", "2i", 0.2252, 0.5591, 0.076], ["Na", "2i", 0.3745, 0.3652, 0.6912], ["Ge", "2i", 0.3943, 0.7617, 0.6446], ["Ge", "2i", 0.4151, 0.9391, 0.7552], ["Te", "2i", 0.1016, 0.6695, 0.7877], ["Te", "2i", 0.1029, 0.1559, 0.7819], ["Te", "2i", 0.302, 0.9434, 0.4059], ["Te", "2i", 0.3085, 0.4701, 0.3751], ["Te", "2i", 0.4885, 0.234, 0.0167]], "relaxed_in": "r²SCAN+rVV10", "before_relaxation": {"source": "a measured one from the Crystallography Open Database", "space_group": "P-1", "cell": {"a": 7.923, "b": 9.639, "c": 10.701, "alpha": 68.3, "beta": 70.7, "gamma": 67.9}, "sites": [["Na", "2i", 0.0331, 0.2632, 0.4832], ["Na", "2i", 0.1781, 0.0483, 0.0878], ["Na", "2i", 0.2284, 0.5585, 0.0741], ["Na", "2i", 0.3738, 0.3668, 0.6929], ["Ge", "2i", 0.3958, 0.7634, 0.6445], ["Ge", "2i", 0.4149, 0.9398, 0.7529], ["Te", "2i", 0.1054, 0.6724, 0.785], ["Te", "2i", 0.1064, 0.1554, 0.78], ["Te", "2i", 0.3065, 0.9425, 0.4068], ["Te", "2i", 0.3106, 0.4675, 0.3735], ["Te", "2i", 0.4877, 0.231, 0.0208]]}}, "values": {"formation_energy_eV_per_atom": -0.702, "energy_above_hull_meV_per_atom": 0, "cohesive_energy_eV_per_atom": 2.99, "band_gap_eV": 1.29, "gap_is_direct": false, "least_direct_gap_eV": 1.31, "density_g_per_cm3": 4.33, "volume_Å3_per_atom": 30.5, "magnetic_order": "none", "formation_energy_with_spin_orbit_eV_per_atom": -0.698, "band_gap_with_spin_orbit_eV": 1.22, "least_direct_gap_with_spin_orbit_eV": 1.3, "dimensions_of_bonding": 3, "is_polar": false, "nearest_neighbours_Å": {"Ge–Ge": 2.46, "Ge–Te": 2.56, "Na–Te": 3.13}, "neighbours": {"Na1 and Na2": "6 Te at 3.13 to 3.52 Å [NaTe₆ octahedron, uneven bonds, angles 76 to 103°]", "Na3 and Na4": "6 Te at 3.15 to 3.59 Å [NaTe₆ octahedron, uneven bonds, angles 76 to 104°]", "Ge1 and Ge2": "1 Ge at 2.46 Å and 3 Te at 2.56 to 2.66 Å [GeTe₃, with angles of 104, 107, 112 and 115°]", "Te1": "1 Ge at 2.57 Å and 5 Na (4 at 3.15 to 3.20 and 1 at 3.59 Å)", "Te2, Te4 and Te5": "1 Ge at 2.56 Å and 5 Na at 3.13 to 3.51 Å", "Te3": "2 Ge at 2.65 and 2.66 Å (109° apart) and 4 Na at 3.22 to 3.52 Å"}, "shortest_distances_of_other_pairs_Å": {"Na–Ge": 3.69, "Na–Na": 3.95}, "lowest_mixture_of_other_formulas": [{"formula": "Na3GeTe3", "space_group": "P2_1/c", "share_of_atoms": 0.636, "formation_energy_eV_per_atom": -0.776, "structure_is_from": "the Materials Project"}, {"formula": "NaGeTe2", "space_group": "P-1", "share_of_atoms": 0.364, "formation_energy_eV_per_atom": -0.503, "structure_is_by_analogy": true}], "energy_above_that_mixture_meV_per_atom": -25}, "measured": ["Measured at an unlisted temperature: a = 7.923 Å, b = 9.639 Å, c = 10.701 Å, α = 68.30°, β = 70.70° and γ = 67.90° (Zeitschrift für Naturforschung B 38, 924, 1983; COD 7222714). The relaxed volume is 2.2% smaller. In the measured cell, the relaxed fractional coordinates put every atom within 0.05 Å of its measured place.", "Measured: volume 31.18 Å³/atom (diffraction)."], "notes_on_the_results": {"notes": ["Through its 6 Te, each Na shares edges with 9 to 10 Na and 0 to 3 Ge, and corners with 4 to 5 Na (Na–Te–Na 167 to 179°) and 1 to 6 Ge. Through its 3 Te, each Ge shares edges with 3 Na, and corners with 8 Na and 1 Ge (Ge–Te–Ge 109°).", "Another structure of this formula, in space group P2_1/c, lies 2 meV per atom above the crystal, which counts as a tie, and has nearly the same volume.", "The relaxed crystal is itself among the listed phases, one from the Materials Project, and the Materials Project or the COD lists a sample in its space group.", "No moments survive from a start with parallel spins.", "The band gap is indirect, from a point near k = (0.06, −0.32, 0.19) to a point near k = (−0.05, 0.5, 0.22). At their nearest, the two edges' k-points lie 0.15 Å⁻¹ apart. The least direct gap lies at the zone-boundary point k = (0, 0.5, 0). Here k is in the reciprocal axes of the conventional cell."]}, "run_times": {"relaxation_and_ground_state": ["The learned potential PET-MAD, first guess at the structure, which DFT may not use (22 atoms): 10 s on 4 vCPUs (AMD EPYC).", "r²SCAN+rVV10 single point, 2 runs (22 atoms): 36 s (12 k-points) and 42 s (18 k-points, spin-polarised) on 4 vCPUs.", "r²SCAN+rVV10 single point (22 atoms, 60 k-points): 3 s on one H100 GPU.", "r²SCAN+rVV10 relaxation (22 atoms, 18 k-points, 7 steps): 15 s on 16 vCPUs (AMD EPYC).", "r²SCAN+rVV10 single point with band energies, 2 runs (22 atoms, 18 k-points): 15 s (bands at 52 k-points) and 33 s (bands at 95 k-points) on 16 vCPUs.", "r²SCAN+rVV10 single point with band energies (22 atoms, 18 k-points, bands at 30 k-points): 1.9 min on 4 vCPUs (Intel Xeon Platinum 8375C).", "r²SCAN+rVV10+SOC single point with band energies (22 atoms, 12 k-points, bands at 15 k-points): 32 s on 16 vCPUs (AMD EPYC).", "Together these used 39 vCPU-minutes and 3 s of an H100."]}}